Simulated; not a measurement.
{"step": "Ti(CH3)Cl3* + SiI3* → Ti(CH3)Cl2* + SiClI3*", "face": "C54-TiSi₂(111)", "about": "Part of a network of reactions for the thermal atomic layer deposition of TiSi2 on itself. The slab was cut from the crystal at rev-vdW-DF2's lattice (a = 4.805, b = 8.267, c = 8.541 Å), and is 6.9 Å thick, with its lowest 42% of atoms held and Si outermost. In rev-vdW-DF2 it had the lowest surface energy of 26 endings of 9 low-index faces that aren't polar, each in its smallest cell, at chemical potentials midway between those of the film's equilibria with its two neighbouring solids. In rev-vdW-DF2's tests of this slab with Cl, CO and an adatom, a finer k-mesh than the energies' moved an energy of adsorption by up to 0.01 eV (1.1%), a wider cell (where the site was the same) by 0.006 eV (0.5%), and more held layers by 0.04 eV (3.5%), where the percentages are of those energies' mean size. The film is taken to be this form of the crystal, though it may grow in another, or be amorphous.", "method": "Plane-wave PAW DFT in our DFT code. rev-vdW-DF2 made the structures and vibrations, from starts that learned potentials proposed, and r²SCAN+rVV10, optB88-vdW and RPBE are single points on those structures. optB88-vdW is close kin to rev-vdW-DF2, so their agreement shows little, and RPBE has no dispersion, so it binds large fragments too weakly. A star marks what is adsorbed. Each fragment is alone in its cell on a clean face, where a film that grows is crowded and rough. Energies are electronic, with no zero-point energy unless they say so. The slab is Ti24Si48, with its lowest 30 atoms held, in a cell of 1.36 nm² by 25 Å, with a dipole correction. Its k-mesh is 2×2 shifted for structures and 3×3 for energies, which are extrapolated from a Gaussian smearing of 0.2 eV. Each energy had a search for lower electronic states. rev-vdW-DF2's also tested for a magnet, and the other methods have spin only where it found one. Wavenumbers are with the slab held still, so by the reduced mass the stretch of a bond to one of its atoms is too low, by up to about half where that atom is much the lighter. Reactants and products are each at their lowest found, and apart, from runs that aren't among those timed here. For a metal complex that any cycle doses, a whole silane, H2, O2, O3 and N2O, that is only among the forms in which it lands from the gas. Atoms count as bonded within 1.22 times the sum of their covalent radii plus 0.1 Å, and hollows of different stacking aren't told apart.", "search": "The learned potential PET-MAD began 18 scans and 40 guesses with the bonds half made, and refined the lowest, which it also tried at 24 other places. Another learned potential climbed from 32 copies of the lowest tops. DFT tried 3 of the lowest paths, and a lower one may exist. Moves between sites and conformers are taken to be faster than the step. One calculator jumped between all these structures, which is the likely cause of any warning on its trajectory's energy.", "known_errors": ["Against 15 barriers of small molecules on Ru, Rh, Ir and NiAl, derived from measurements (three are those of functionals that match molecular beams, one of them RPBE), the mean absolute error was 0.41 eV (46% of the mean size) in rev-vdW-DF2, 0.50 (55%) in r²SCAN+rVV10, 0.35 (39%) in optB88-vdW and 0.16 (18%) in RPBE. On average rev-vdW-DF2 put the 7 from the gas 0.56 eV (77%) too low, the 5 splittings on the surface 0.29 eV (31%) too low and the 3 recombinations 0.28 eV (22%) too high. In rev-vdW-DF2, 29 differences between them of over 0.2 eV (0.87 on average) were 58% off, and 86% had the right sign. So rev-vdW-DF2 missed our pass mark (0.2 eV and 25%, with differences under 50% off and 85% right in sign). RPBE met it. Trends between faces are barely tested. No measured case had a halogen, a precursor or a large ligand, or was on Mo or a silicide.", "In all 26 whole reactions that were checked against tabulated enthalpies (of metal halides, carbonyls and RuO₄), all four methods put the way from the gaseous precursor to the film too far uphill, by a mean 1.6 to 1.9 eV a molecule (47% to 57% of the mean size). Their spread doesn't show this error, and how it's shared among the steps is unknown.", "A random 162 steps were searched again on PET-MAD alone, about three times as hard and from another seed. In rev-vdW-DF2 its top was over 0.1 eV lower (about 14% of a typical barrier) in 24, and that much higher in 11. Only 10 of the lower ones were converged saddles that lead to the products, and those were at most 0.5 eV lower.", "As a test of the program alone, VASP made r²SCAN+rVV10 single points on the same structures for 1099 steps of smaller fragments without spin. Its barriers differed from our DFT code's by a mean 0.004 eV (0.6% of their mean size), and by at most 0.03."], "outcome": "The top is a saddle that was converged on DFT's forces, with a negative curvature along its mode. DFT relaxations from its two sides gave the structures before and after it. Those could stop at 0.05 eV/Å, so either may be a shelf and no true minimum.", "top_above_the_reactants_eV": {"rev-vdW-DF2": 1.27, "r²SCAN+rVV10": 1.26, "optB88-vdW": 1.19, "RPBE": 1.4, "range": "0.21 eV, 16% of their mean size (0.08 eV without RPBE)"}, "reaction_energy_eV": {"rev-vdW-DF2": 1.2, "r²SCAN+rVV10": 1.17, "optB88-vdW": 1.26, "RPBE": 1.22, "range": "0.09 eV, 7% of their mean size (0.09 eV without RPBE)", "signs": "agree"}, "rates": {"about": "By transition-state theory, at kT/h over the highest in free energy of the top and the two sides, with no tunnelling, diffusion or count of equivalent paths. Where two fragments meet, a constant is per site, and is to be multiplied by both coverages. The adsorbate's atoms vibrate harmonically on a rigid slab, with imaginary modes and those under 50 cm⁻¹ raised to that, which understates the entropy of what is loosely bound.", "°C": [200, 300, 400], "forward": {"rev-vdW-DF2_zero_point_change_to_the_top_eV": -0.05, "rev-vdW-DF2_prefactor_over_the_top_at_300_°C_per_s": "2.0e+13", "log10_rate_constant_per_s": {"rev-vdW-DF2": [0.2, 2.4, 4.1], "r²SCAN+rVV10": [0.3, 2.6, 4.3], "optB88-vdW": [-0.5, 1.9, 3.6], "RPBE": [-1.1, 1.4, 3.2], "range": [1.4, 1.2, 1.1], "range_without_RPBE": [0.8, 0.7, 0.7]}}, "backward": {"rev-vdW-DF2_zero_point_change_to_the_top_eV": -0.05, "rev-vdW-DF2_prefactor_over_the_top_at_300_°C_per_s": "2.6e+13", "log10_rate_constant_per_s": {"rev-vdW-DF2": [13.0, 13.1, 13.1], "r²SCAN+rVV10": [12.8, 13.0, 13.1], "optB88-vdW": [13.0, 13.1, 13.1], "RPBE": [12.0, 12.3, 12.5], "range": [1.0, 0.8, 0.6], "range_without_RPBE": [0.2, 0.1, 0.0]}}}, "in_rev-vdW-DF2": {"apart": {"Ti(CH3)Cl3*": "Ti to 3 Si and 1 Ti; C to 1 Si; Cl to 1 Si", "SiI3*": "I to 1 Si; Si to 1 Si and 1 Ti", "Ti(CH3)Cl2*": "Ti to 4 Si and 2 Ti; C to 1 Si; Cl to 1 Ti", "SiClI3*": "I to 1 Ti"}, "along_the_path": {"before": {"eV_against_the_top_on_the_structures_mesh": -0.16, "parting_Ti1–Cl7_Å": 2.46, "forming_Cl7–Si10_Å": 3.08, "bonded": "Ti to 2 Si; Cl to 1 Ti; Si to 1 Si; I to 1 Si and 1 Ti"}, "top": {"eV_against_the_top_on_the_structures_mesh": 0.0, "parting_Ti1–Cl7_Å": 2.81, "forming_Cl7–Si10_Å": 2.49, "bonded": "Ti to 2 Si; Cl to 1 Ti; Si to 1 Si; I to 1 Si and 1 Ti"}, "after": {"eV_against_the_top_on_the_structures_mesh": -0.48, "parting_Ti1–Cl7_Å": 4.62, "forming_Cl7–Si10_Å": 2.16, "bonded": "Ti to 4 Si and 1 Ti; Cl to 1 Ti (×2); Si to 1 Si; I to 1 Si and 1 Ti"}}, "at_the_top": {"bonds_to_the_slab_Å": {"Ti1–Si(s)": [2.6, 2.74], "Cl7–Ti(s)": [2.62], "Si10–Si(s)": [2.41], "I11–Si(s)": [2.96], "I11–Ti(s)": [2.98]}, "own_bonds_Å": {"Ti1–C2": 2.11, "Ti1–Cl6": 2.24, "Ti1–Cl7": 2.81, "Ti1–Cl8": 2.25, "Cl7–Si10": 2.49, "I9–Si10": 2.5, "Si10–I11": 2.91, "Si10–I12": 2.47}, "bader_charge_e": -0.63, "bader_charges_e": {"Ti1": 1.69, "C2": -0.41, "Cl6": -0.58, "Cl7": -0.65, "Cl8": -0.58, "I9": -0.38, "Si10": 0.99, "I11": -0.36, "I12": -0.38}, "work_function_eV": {"clean": 4.68, "with_it": 5.09}, "d_band_centre_of_the_bonded_atoms_when_clean_eV": 1.13, "largest_move_of_a_slab_atom_Å": 0.21, "wavenumbers_cm-1": "68i 17 21 29 36 43 48 54 58 65 71 77 80 90 102 109 121 129 145 164 175 205 258 347 354 380 392 454 529 607 1110 1358 1378 2885 2999 3048", "structure_Å": "Ti1 0.00 0.00 1.94; C2 1.69 -0.31 3.17; H3 2.32 0.59 3.18; H4 1.16 -0.40 4.14; H5 2.32 -1.20 3.03; Cl6 -1.99 -0.56 2.79; Cl7 0.44 -2.77 1.76; Cl8 0.03 2.22 2.31; I9 1.15 -6.12 3.04; Si10 -0.86 -4.79 2.40; I11 -2.66 -7.05 2.04; I12 -1.97 -3.93 4.43; Si(s) -0.83 -0.39 -0.64; Si(s) 1.63 -0.58 -0.01; Ti(s) 0.24 -2.73 -0.84; Si(s) -1.38 -4.52 0.06; Ti(s) -2.67 -6.57 -0.91; Si(s) -4.36 -8.25 -0.06"}}, "notes": ["SiClI3* is taken as it lands from the gas, with no full bond from its Si to the slab. A form with one may be much lower, and may be the one in which it lands on another face.", "Past the top further bonds part, to give Ti(CH3)Cl2* + SiClI2* + I*, so the path doesn't end at the equation's products, and any backward rate follows only from detailed balance.", "In optB88-vdW the top lies below the reactants or the products, so the barrier is only the rise to the higher of those."], "run_times": ["a search for a fragment's poses with the learned potential PET-MAD (80 atoms): 758 s on 16 vCPUs (AMD EPYC).", "a search for a step's saddles with the learned potential PET-MAD (84 atoms): 2,020 s on 16 vCPUs (AMD EPYC).", "rev-vdW-DF2 search for a saddle and its ends in our DFT code, with the learned potential PET-MAD choosing the steps, 2 runs (84 atoms): 521 to 1,207 s each on 16 vCPUs (AMD EPYC).", "rev-vdW-DF2 relaxation of a slab in our DFT code (72 atoms): 25 s on 16 vCPUs (AMD EPYC).", "rev-vdW-DF2 single point on a slab in our DFT code, with a search for lower electronic states, 3 runs (72 to 84 atoms): 14 to 311 s each on 16 vCPUs (AMD EPYC).", "r²SCAN+rVV10 single point on a slab in our DFT code, with a search for lower electronic states, 2 runs (72 to 84 atoms): 85 to 161 s each on 16 vCPUs (AMD EPYC).", "optB88-vdW single point on a slab in our DFT code, with a search for lower electronic states, 2 runs (72 to 84 atoms): 27 to 69 s each on 16 vCPUs (AMD EPYC).", "RPBE single point on a slab in our DFT code, with a search for lower electronic states, 2 runs (72 to 84 atoms): 19 to 63 s each on 16 vCPUs (AMD EPYC).", "searches for saddles and their ends with a learned potential, and not DFT (84 atoms): 14 s on one shared H100.", "rev-vdW-DF2 force constants of an adsorbate by finite differences in our DFT code, 2 runs (84 atoms): 470 to 560 s each on 16 vCPUs (AMD EPYC)."]}